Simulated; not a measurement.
{"formula": "IrPCl2", "space_group": "P3m1", "property": "refractive index and optical absorption", "method": {"name": "r²SCAN+rVV10 by independent particles, moved to HSE06's gap, without excitons, local fields, phonons or spin–orbit coupling", "program": "dft", "known_error": "In our tests on 54 crystals with direct gaps over 1.2 eV, it missed the refractive index measured below the gap by 3% on average, while Abbe numbers were about a quarter too high, and absorption near the edge was often only half the measured."}, "notes": ["Local fields would lower the index and the absorption most for light polarised perpendicular to its layers. In our tests on four layered semiconductors, that index less the one within the layers was 0.2 to 0.6 too high, so a large birefringence may be half the real one, and a small one many times too small or of the wrong sign. If p, d or f levels of Ir form a band edge, spin–orbit coupling mixes them, which can brighten a weak or forbidden transition, though not one that parity forbids.", "If this gap lies between the filled and the empty d levels of Ir, excitations within that shell can absorb light far below it.", "The onsets share the error of HSE06's gap. We have no test on such crystals, and in our tests on nine compounds of Pd, Pt or Ir without moments, none an oxide, fluoride or chloride, HSE06 missed the measured gap by 0.3 eV on average, either way.", "The remaining notes are on the crystal's structure and ground state.", "In our tests on compounds of Rh, Ir, Pd, Pt or Au with oxygen or a halogen, the gap in r²SCAN+rVV10 was typically 30 to 50% narrower than HSE06's, which may itself be too wide.", "With spin–orbit coupling a gap in r²SCAN+rVV10 is usually too narrow, so it needn't be nearer the real one than the gap without."], "caution": "Some of these results are doubtful; see the notes after them.", "structure": {"cell": {"a": 3.486, "c": 7.612}, "sites": [["Ir", "1a", 0, 0, 0], ["P", "1b", "1/3", "2/3", 0.1333], ["Cl", "1b", "1/3", "2/3", 0.3989], ["Cl", "1c", "2/3", "1/3", 0.7853]], "relaxed_in": "r²SCAN+rVV10", "starting_structure": "a calculated one from the Alexandria database"}, "values": {"refractive_index_at_long_wavelengths": 2.54, "electronic_permittivity": 6.46, "refractive_index_at_589_nm": 2.68, "refractive_index_at_589_nm_by_polarisation": {"across c": 2.76, "along c": 2.53}, "birefringence_at_long_wavelengths": 0.163, "birefringence_at_589_nm": 0.228, "abbe_number": 14, "onset_of_direct_absorption_at_1_per_μm_eV": 3.76, "onset_above_band_gap_eV": 0.28, "onset_of_direct_absorption_at_10_per_μm_eV": 3.83, "direct_absorption_at_589_nm_per_μm": 0, "efficiency_of_an_ideal_solar_cell_0.5_μm_thick_by_direct_absorption_percent": 0.4}, "ground_state": {"method": "r²SCAN+rVV10", "program": "dft", "energy_above_hull_meV_per_atom": 0, "magnetic_order": "none"}, "notes_on_the_results": {"notes": ["Every transition is moved up by 0.87 eV, which makes the least direct gap 3.74 eV, as in HSE06. The band gap in HSE06 is 3.47 eV, and without phonons nothing is absorbed between the two.", "The transition across r²SCAN+rVV10's least direct gap, at H, is weak: its Kane energy 2|p|²/m is 0.61 eV, as a mean over polarisations (0.00 across c and 1.8 along c). The first transition at that point whose mean Kane energy is 1 eV or more lies 0.05 eV higher. But absorption is strong just above that gap, so the transition across the least direct gap doesn't describe the edge.", "The polarisations' onsets lie close together: their spread, from where one reaches 1 per μm to where all do, is 0.04 eV.", "Up to 11 eV, the mean ε₂, smoothed by 0.1 eV, has 6 peaks, of which the lowest in energy and the most prominent are 8.6 at 4.2 eV, 9.3 at 5.4 eV, 9.5 at 6.1 eV and 5.9 at 8.6 eV.", "Spin–orbit coupling, which is left out, narrows the least direct gap by 0.44 eV, and may move the onsets by as much. A solar cell's efficiency could be far from this one."]}, "run_times": {"this_property": ["HSE06 single point with band energies (4 atoms, 144 k-points, bands at 5 k-points): 14 s on 16 vCPUs (AMD EPYC).", "r²SCAN+rVV10 single point with independent-particle optics (4 atoms, 243 k-points, 40 bands, k·p interpolation between the k-points): 15 s on 4 vCPUs (AMD EPYC).", "r²SCAN+rVV10 single point with independent-particle optics (4 atoms, 243 k-points, 1 k-point for the optics, 14 empty bands): 9 s on 4 vCPUs (AMD EPYC).", "Together these used 5.3 vCPU-minutes."]}}